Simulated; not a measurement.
{"formula": "LiTa3O8", "space_group": "C2/c", "property": "surface energy and band edges", "of": {"face": "(0 1 0)", "termination": "2 O, with 2 O at 0.22 Å and Ta at 0.32 Å beneath it as cut"}, "method": {"name": "r²SCAN on a slab, with HSE06 for the band edges that are marked so", "program": "dft", "known_error": "In our tests on ten faces, ionisation energies were on average 0.4 eV off in HSE06 and 0.8 in r²SCAN, and up to 1.1 and 1.7 too low (MgO), and seven faces' affinities 0.3 and 0.4 eV off on average, and up to 0.9 and 1.2; the surface energy is untested."}, "notes": ["The band edges are the crystal's own, and leave out the face's states in the gap.", "The cut breaks 8.4 Li–O (2.38 Å) and 8.4 Ta–O (2.04 Å) bonds per nm², for the two new faces together.", "The slab is bare and stoichiometric. A learned potential (PET-OMat) chose its cut and starting positions, from which r²SCAN relaxed it, with its middle held. A reconstruction may have been missed.", "The values leave out spin–orbit coupling.", "The remaining notes are on the crystal's structure and ground state.", "In a wide-gap oxide of Ti, V, Nb, Ta, Mo or W, the gap in r²SCAN is typically 0 to 15% below the measured edge of absorption, by our tests."], "caution": "Some of these results are doubtful; see the notes after them.", "values": {"surface_energy_J_per_m2": 1.2, "ionisation_energy_eV": 8.13, "electron_affinity_eV": 4.2, "ionisation_energy_hse06_eV": 8.91, "electron_affinity_hse06_eV": 3.93, "gap_at_face_eV": 3.79, "filled_surface_states_above_valence_top_eV": 0.14, "tensile_surface_stress_averaged_over_directions_N_per_m": 0.9, "outer_atoms_move_out_from_slab_middle_A": {"O": -0.03}}, "structure": {"cell": {"a": 9.429, "b": 11.564, "c": 5.044, "beta": 90.94}, "sites": [["Li", "4e", 0, 0.1572, 0.25], ["Ta", "4e", 0, 0.6692, 0.25], ["Ta", "8f", 0.2406, 0.0868, 0.7463], ["O", "8f", 0.1167, 0.197, 0.6048], ["O", "8f", 0.1165, 0.3219, 0.0754], ["O", "8f", 0.1325, 0.4366, 0.5818], ["O", "8f", 0.1461, 0.0491, 0.064]], "relaxed_in": "r²SCAN", "starting_structure": "a calculated one from the Materials Project", "slab": {"atoms": 72, "thickness_A": 17.3, "surface_cell": {"a": 5.04, "b": 9.43, "gamma": 89.1}}}, "ground_state": {"method": "r²SCAN", "program": "dft", "energy_above_hull_meV_per_atom": 0, "magnetic_order": "none"}, "notes_on_the_results": {"notes": ["The surface stress isn't converged with thickness: a thinner slab gives 0.6 N/m.", "Another cut of this face gives 1.21 J/m².", "The remaining notes are on the crystal's structure and ground state.", "Learned potentials relaxed some other structures of this formula and put them higher, and DFT didn't calculate them, so one may still be lower."]}, "run_times": {"this_property": ["The learned potential PET-OMat, first guess at the structure, which DFT may not use (24 atoms): 12 s on 4 vCPUs (AMD EPYC).", "The learned potential PET-OMat, screening and relaxations of candidate slabs, 4 runs: from 2.2 min (at most 128 atoms, 1 face) to 10 min (at most 128 atoms, 13 faces) on 16 vCPUs, summing to 23 min.", "r²SCAN relaxation in a fixed cell, 8 runs (cell with vacuum): from 58 s (48 atoms, 8 k-points, 6 steps) to 18 min (96 atoms, 6 k-points, 9 steps) on 16 vCPUs, summing to 48 min.", "r²SCAN single point, 10 runs (cell with vacuum): from 13 s (48 atoms, 12 k-points) to 2.2 min (144 atoms, 6 k-points) on 16 vCPUs, summing to 8.2 min.", "r²SCAN single point, 5 runs: from 12 s (24 atoms, 54 k-points) to 29 s (48 atoms, 6 k-points, cell with vacuum) on 4 vCPUs (AMD EPYC), summing to 1.7 min.", "r²SCAN single point with band energies, 4 runs (cell with vacuum): from 94 s (72 atoms, 12 k-points, bands at 22 k-points) to 6.2 min (144 atoms, 6 k-points, bands at 17 k-points) on 16 vCPUs, summing to 12 min.", "r²SCAN single point with band energies, 2 runs (24 atoms, bands at 1 k-point): 8 s (30 k-points) and 10 s (24 k-points) on 4 vCPUs (AMD EPYC).", "HSE06 single point with band energies (24 atoms, 24 k-points, bands at 3 k-points): 74 s on 16 vCPUs (AMD EPYC).", "HSE06 single point, 3 runs (48 atoms, 6 k-points, cell with vacuum): 6.4 to 8.6 min each on 16 vCPUs (AMD EPYC), summing to 22 min.", "HSE06 single point (96 atoms, 2 k-points, cell with vacuum): 8.4 min on 32 vCPUs (AMD EPYC).", "Together these used 35 vCPU-hours.", "These runs were for 4 cuts of its faces together."]}}